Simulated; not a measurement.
{"formula": "V7Mo", "space_group": "R-3m", "property": "Bader charges", "method": {"name": "r²SCAN, with Bader's analysis of the density", "program": "our DFT code", "known_error": "In our tests on over 100 crystals, our DFT code's and VASP's mean charges of an element differed by 0.01 e in the median, and by about 0.3 e at most, in perchlorates, where our DFT code's match a calculation with all the electrons."}, "notes": ["Sites are numbered by element in the order of the structure's list, and are given only where an element's atoms differ by 0.05 e or more.", "A Bader charge is not an oxidation state: in a salt it's usually smaller, and in an alloy it also counts how the atoms share the space.", "Our own script averages the atoms' charges, and gives any maximum of the density on a bond between two like atoms of a non-metal or metalloid to those atoms.", "Electrons between the atoms, as in an electride, count as an atom's unless the density has a maximum there."], "caution": "The crystal's structure or ground state is in some doubt; see the notes after the results.", "structure": {"cell": {"a": 8.443, "c": 10.607}, "sites": [["V", "6c", 0, 0, 0.1213], ["V", "18h", 0.167, 0.833, 0.2081], ["V", "18h", 0.1667, 0.8333, 0.9584], ["Mo", "6c", 0, 0, 0.3725]], "relaxed_in": "r²SCAN", "starting_structure": "a calculated one from the Alexandria database"}, "values": {"mean_charges_e": {"V": 0.14, "Mo": -1.0}, "charges_of_unlike_sites_e": {"V1": 0.09, "V2": 0.2, "V3": 0.1}, "mean_basin_volumes_Å3": {"V": 12.9, "Mo": 18.8}}, "ground_state": {"method": "r²SCAN", "program": "our DFT code", "energy_above_hull_meV_per_atom": 16, "magnetic_order": "antiferromagnetic"}, "notes_on_the_results": {"notes": ["The remaining notes are on the crystal's structure and ground state.", "DFT often gives a metal weak moments that the real one lacks, so this one's may not be real."]}, "run_times": {"this_property": ["Our DFT code, r²SCAN single point with Bader charges (32 atoms, 6×6×6 k-mesh, spin-polarised): 3.0 min on 16 vCPUs (Intel Xeon)."]}}